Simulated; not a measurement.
{"formula": "CaMg3GeN4", "space_group": "Cm", "property": "point defect", "of": {"defect": "La on Ca's site"}, "method": {"name": "r²SCAN supercell at one k-point, searched from several starting structures in PBEsol, corrected for its size, and set against HSE06's band edges", "program": "VASP 6.6.1, with our DFT code for the band edges and the permittivity, and pydefect 0.10.1 for the correction"}, "notes": ["Charges from +1 to −1 were calculated, in a supercell of 72 atoms whose images lie 10.6 Å apart. There, at one mean-value k-point, away from Γ, VASP relaxed eleven defect structures with PBEsol, and then, with r²SCAN, the best at each charge that the defect held. A relaxation stops, often at its first step in the second functional, once it is predicted to gain under 4 meV more in the first or 8 meV in the second, and that gain is counted. One that runs out of steps may have up to 50 meV left. The size correction (after Kumagai and Oba) uses a static permittivity of 10.5 to 15.8 by axis.", "Only the nearest neighbours are listed, so longer bonds may be left out.", "The remaining notes are on the crystal's structure and ground state.", "The gap in r²SCAN is typically 20 to 30% too narrow, by our tests."], "caution": "Some of these results are doubtful; see the notes after them.", "values": {"host_band_gap_eV": 2.32, "stable_charges": [1, 0], "transition_levels": [{"charges": "+1/0", "above_valence_band_eV": 2.3, "below_conduction_band_eV": 0.02, "kind": "shallow donor"}], "formation_energy_with_fermi_level_at_valence_band_top_eV": {"+1": -1.28, "0": 1.02, "-1": 3.48}, "formation_energy_with_fermi_level_in_mid_gap_eV": -0.12, "growth_for_these_energies": {"chemical_potentials_from_elements_at_0_K_eV": {"La": -2.64, "Ca": -1.6}, "in_equilibrium_with": ["the phases into which the crystal would decompose, in its place", "solid Mg₃N₂ from the Materials Project", "solid Ca₄GeN₄ from the Materials Project", "solid MgGeN₂ from the Materials Project", "solid LaN from our own calculations", "solid Ca₃GeN₃ from OQMD"]}}, "structure": {"cell": {"a": 11.378, "b": 3.296, "c": 8.249, "beta": 131.99}, "sites": [["Ca", "2a", 0, 0, 0], ["Mg", "2a", 0.1413, 0, 0.7886], ["Mg", "2a", 0.3381, 0, 0.5367], ["Mg", "2a", 0.7895, 0, 0.152], ["Ge", "2a", 0.5856, 0, 0.3785], ["N", "2a", 0.1395, 0, 0.5378], ["N", "2a", 0.3815, 0, 0.1127], ["N", "2a", 0.5566, 0, 0.8377], ["N", "2a", 0.7257, 0, 0.333]], "relaxed_in": "r²SCAN", "starting_structure": "a calculated one, made by putting other elements into a structure from the Materials Project or the Crystallography Open Database and relaxing it with the learned potential PET-OMat"}, "ground_state": {"method": "r²SCAN", "program": "our DFT code", "energy_above_hull_meV_per_atom": 47, "magnetic_order": "none"}, "notes_on_the_results": {"notes": ["Aligned by the mean electrostatic potential, HSE06's valence-band top lies 0.59 eV below r²SCAN's, and its conduction-band bottom 0.12 eV above r²SCAN's, whose gap is 1.62 eV with the supercell's settings. Unless it is said below, a deep level stays put while those edges move, so its depth changes by that edge's shift.", "The level (+1/0) is shallow: no deeper state of its electron was found by a search that began in PBEsol, and a hydrogen-like model with a calculated band mass of 0.27 free-electron masses binds it by roughly 0.02 eV. No negative state was found to be stable in the gap (though the crossing (+1/−1) lies only 0.06 eV inside the conduction band).", "At a charge of +1, it has 6 N at 2.46 to 2.75 Å, where Ca had 6 N at 2.47 to 2.72 Å.", "At a charge of −1 it or the atoms near it can rearrange, but the best such structure that was found misses being stable by 0.14 eV where it comes nearest: it has 6 N at 2.44 to 2.72 Å, where Ca had 6 N at 2.47 to 2.72 Å, and one N atom has moved 1.1 Å off its site.", "By these energies the crystal can't form from N₂ at 1000 K and 1 bar (−1.03 eV for N), so, of the growths that its competing phases allow, the one that needs the least of that gas is taken, whether or not it is the best. These energies put the crystal 23 meV per atom above its competing phases of other formulas, which is within the functional's error, so it is taken as level with them, which narrows the chemical potentials' range or fixes them.", "Where La has a partly filled d or f shell, its levels are less sure, since r²SCAN misplaces such a shell. At a charge of −1 the extra electrons spread widely from each of the search's usual starting structures that settled in PBEsol, whose conduction band lies too low. So four distorted starting structures were relaxed again at a k-point where that band lies 0.77 eV higher. The lowest structure that kept those electrons localised was relaxed in r²SCAN at the usual k-point, and kept them there too.", "With the Fermi level less than 1.28 eV above the valence-band top its energy is below zero, so it would form until it had pushed the Fermi level back.", "The remaining notes are on the crystal's structure and ground state.", "The crystal lies 47 meV per atom above another structure of this formula, one built by analogy with a form of CaMg₃SiN₄, in space group I4_1/a."], "on_the_method": {"known_error": "Twenty donors' levels were 0.15 eV from measured ones on average, but the seven deeper than 0.1 eV were 0.4 off and the worst 1.4; formation energies were 0.5 eV off for Schottky and Frenkel pairs, nearly all in halides, and a like calculation of neutral oxygen vacancies was 0.8 eV off."}}, "run_times": {"this_property": ["Our DFT code, r²SCAN single point (9 atoms, 81 k-points): 13 s on 4 vCPUs (Intel Xeon).", "Our DFT code, HSE06 single point with band energies (9 atoms, 81 k-points, bands at 2 k-points): 62 s on 16 vCPUs (Intel Xeon).", "Our DFT code, r²SCAN single point with band energies (9 atoms, 192 k-points, bands at 4 k-points): 18 s on 4 vCPUs (Intel Xeon).", "Our DFT code, r²SCAN DFPT Γ-point phonons, permittivity and Born charges with their ground state (9 atoms, 144 k-points, further k-points of its own for the field's response): 4.3 min on 4 vCPUs (Intel Xeon Platinum 8259CL).", "pydefect, finite-size charge corrections, 11 runs: 2 s each on 4 vCPUs, summing to 22 s.", "Its runs, timed or not, include those on the perfect crystal, and any on an element, but not those behind its hull of competing phases."]}}